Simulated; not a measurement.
{"formula": "Y2CoNi3", "space_group": "R-3m", "property": "plasma frequency and Fermi velocity", "method": {"name": "r²SCAN", "program": "The DFT code and BoltzTraP2 26.3.1", "known_error": "In our tests on 28 metals, its plasma frequencies missed the measured ones by 13% in the median and were mostly too high, most of all in the magnets Fe and FeSn, at 1.7 and 2.6 times the measured."}, "notes": ["BoltzTraP2 interpolated the bands from 6688 irreducible k-points. The sums over the Fermi surface are at 300 K, without spin–orbit coupling, averaged over magnetic domains. The plasma frequency is Drude's, unscreened. All electrons are taken to have one mean free path λ, which isn't calculated. Correlations that make electrons heavier are left out.", "These are the figures of the magnetic order that is given, and can change much with that order.", "The remaining notes are on the crystal's structure and ground state.", "r²SCAN puts the magnetic metals Cr, Fe and Co too low in energy beside many of their compounds, so one that has been made can seem unstable, most of all where that element is among its competing phases.", "r²SCAN can give a metal moments that are too large, or that the real one lacks, and can choose the wrong order."], "caution": "The crystal's structure or ground state is in some doubt; see the notes after the results.", "values": {"plasma_frequency_eV": 2.4, "rms_fermi_velocity_1e5_m_per_s": 2.61, "resistivity_times_mean_free_path_1e-16_ohm_m2": 23.9, "lowest_plasma_frequency_eV": 2.36, "highest_plasma_frequency_eV": 2.48, "resistivity_times_mean_free_path_along_best_axis_1e-16_ohm_m2": 22.5, "resistivity_times_mean_free_path_along_worst_axis_1e-16_ohm_m2": 24.7}, "structure": {"cell": {"a": 5.067, "c": 12.307}, "sites": [["Y", "6c", 0, 0, 0.3747], ["Ni", "9d", 0.5, 0, 0.5], ["Co", "3a", 0, 0, 0]], "relaxed_in": "r²SCAN", "starting_structure": "a guess, made by putting other elements into a known structure and scaling its cell"}, "ground_state": {"method": "r²SCAN", "program": "dft", "energy_above_hull_meV_per_atom": 61, "magnetic_order": "antiferromagnetic"}, "notes_on_the_results": {"notes": ["The plasma frequency is 2.36 eV in the ab plane and 2.48 along c, with a root mean square of 2.40. On their own k-mesh, these sums have 0.49 states per eV and atom at the Fermi level.", "The resistivity times λ is 24.7 × 10⁻¹⁶ Ω m² in the ab plane and 22.5 along c, with a harmonic mean of 23.9.", "The remaining notes are on the crystal's structure and ground state.", "In its magnetic order, a distortion strains the crystal by up to 0.8%, which is averaged out in the structure that is given."]}, "run_times": {"this_property": ["r²SCAN single point with band energies, 30 runs (12 atoms, 512 k-points, spin-polarised): from 46 s (bands at 115 k-points) to 2.2 min (bands at 381 k-points) on 16 vCPUs, summing to 38 min.", "BoltzTraP2, band interpolation and Boltzmann transport, 4 runs (12 atoms): from 6 s (22 bands, 115 irreducible k-points) to 27 s (22 bands, 2,289 irreducible k-points) on 4 vCPUs (Intel Xeon), summing to 47 s.", "BoltzTraP2, band interpolation and Boltzmann transport (12 atoms, 22 bands, 6,688 irreducible k-points): 2.2 min on 32 vCPUs (AMD EPYC).", "Together these used 11 vCPU-hours."]}}